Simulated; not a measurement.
{"formula": "Ba4OI6", "space_group": "P6_3mc", "property": "Bader charges", "method": {"name": "r²SCAN+rVV10, with Bader's analysis of the density", "program": "our DFT code", "known_error": "In our tests on over 100 crystals, our DFT code's and VASP's mean charges of an element differed by 0.01 e in the median, and by about 0.3 e at most, in perchlorates, where our DFT code's match a calculation with all the electrons."}, "notes": ["A Bader charge is not an oxidation state: in a salt it's usually smaller, and in an alloy it also counts how the atoms share the space.", "Our own script averages the atoms' charges, and gives any maximum of the density on a bond between two like atoms of a non-metal or metalloid to those atoms.", "The values leave out spin–orbit coupling.", "The remaining notes are on the crystal's structure and ground state.", "The gap of a halide in r²SCAN+rVV10 is typically 25 to 35% too narrow, by our tests.", "With spin–orbit coupling a gap in r²SCAN+rVV10 is usually too narrow, so it needn't be nearer the real one than the gap without."], "caution": "The crystal's structure or ground state is in some doubt; see the notes after the results.", "structure": {"cell": {"a": 10.879, "c": 8.428}, "sites": [["Ba", "2b", "1/3", "2/3", 0], ["Ba", "6c", 0.2041, 0.7959, 0.393], ["O", "2b", "1/3", "2/3", 0.2989], ["I", "6c", 0.1363, 0.8637, 0.0083], ["I", "6c", 0.4679, 0.5321, 0.6966]], "relaxed_in": "r²SCAN+rVV10", "starting_structure": "a measured one from the Crystallography Open Database"}, "values": {"mean_charges_e": {"Ba": 1.51, "O": -1.45, "I": -0.76}, "mean_basin_volumes_Å3": {"Ba": 27.8, "O": 17.8, "I": 49.8}}, "ground_state": {"method": "r²SCAN+rVV10", "program": "our DFT code", "energy_above_hull_meV_per_atom": 0, "magnetic_order": "none"}, "notes_on_the_results": {"notes": ["The remaining notes are on the crystal's structure and ground state.", "The ground state's band edges weren't searched for again with spin–orbit coupling, so its gap with that may be too wide."]}, "run_times": {"this_property": ["Our DFT code, r²SCAN+rVV10 single point with Bader charges (22 atoms, 80 k-points): 35 s on 16 vCPUs (AMD EPYC)."]}}